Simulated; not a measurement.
{"formula": "Pu3NH5", "space_group": "C2/c", "property": "effective masses", "method": {"name": "r²SCAN without spin–orbit coupling or phonons, as the bare bands' conductivity masses, averaged over each edge's carriers at 300 K", "program": "The DFT code and BoltzTraP2 26.3.1"}, "notes": ["A carrier's mass is the harmonic mean over directions.", "The distance to the next band is the least at one k-point, among the states within 0.1 eV of the edge.", "The moments are held in their order, which a real crystal may have lost at 300 K. Another order, even of nearly the same energy, can halve or double a heavy mass.", "Values are capped at 50 mₑ. A heavier mass is only rough, and the interpolation's noise can make it far too light.", "In reality an actinide's 5f bands are much changed by spin–orbit coupling and by correlation, which are left out, so the figures for any edge that is made of them are only a rough guide.", "The remaining notes are on the crystal's structure and ground state.", "A partly filled 5f shell has several states in r²SCAN, and a calculation can end in one that is up to 0.1 eV per atom above the lowest, with another gap and another ranking of the magnetic orders.", "r²SCAN puts the filled 5f levels of plutonium too high and the empty ones too low, so the real gap may be much wider than r²SCAN's.", "With spin–orbit coupling a gap in r²SCAN is usually too narrow, so it needn't be nearer the real one than the gap without.", "r²SCAN can choose the wrong magnetic order, or give one to a crystal that really has none."], "caution": "Some of these results are doubtful; see the notes after them.", "structure": {"cell": {"a": 12.173, "b": 5.362, "c": 7.57, "beta": 108.2}, "sites": [["N", "4e", 0, 0.2611, 0.25], ["H", "4e", 0, 0.7489, 0.25], ["H", "8f", 0.1683, 0.2443, 0.0781], ["H", "8f", 0.1705, 0.246, 0.5915], ["Pu", "4a", 0, 0, 0], ["Pu", "8f", 0.1595, 0.4904, 0.3295]], "relaxed_in": "r²SCAN", "starting_structure": "a calculated one from the Alexandria database"}, "values": {"electron_mass_mₑ": 4.5, "electron_masses_by_direction_mₑ": {"at 2° from c": 2.7, "along b": 4.7, "at 2° from the normal to the bc plane": 11}, "electron_density_of_states_mass_mₑ": 5.5, "effective_density_of_conduction_states_at_300_K_per_cm3": 3.3e+20, "distance_to_the_next_conduction_band_of_its_spin_eV": 0.0, "hole_mass_mₑ": 11, "hole_masses_by_direction_mₑ": {"along c": 5.2, "along b": 16, "normal to the bc plane": "over 50"}, "hole_density_of_states_mass_mₑ": 7.0, "effective_density_of_valence_states_at_300_K_per_cm3": 4.7e+20, "distance_to_the_next_valence_band_of_its_spin_eV": 0.0}, "ground_state": {"method": "r²SCAN", "program": "dft", "energy_above_hull_meV_per_atom": 44, "magnetic_order": "antiferromagnetic"}, "notes_on_the_results": {"notes": ["Spin–orbit coupling, which is left out, takes much of r²SCAN's gap, so the real masses may be far from these, and even several times lighter.", "Holes: 5.23 mₑ along c, 16.1 along b and 110 normal to the bc plane, with a harmonic mean of 11.4. Their density-of-states mass, with all bands and valleys, is 7.02 mₑ. At the edge's own wavevector, the next band of its spin lies 0.16 eV lower. Among the states within 0.1 eV of the edge, that vertical distance falls to zero.", "HSE06 leaves no gap, so the real crystal may be a semimetal without these band edges.", "The magnetic cell is twice as large as the crystal's primitive cell. That folds the bands, so the next band can be the same one, brought from another wavevector.", "The remaining notes are on the crystal's structure and ground state.", "The ground state's moments on plutonium are the spins alone, without the orbital moments that spin–orbit coupling brings. The real moments on plutonium, and their order, may be quite different, or they may vanish.", "Against the structure on which the magnetic orders were first compared, the lowest one's relaxation strains the crystal by up to 1.2% and shifts atoms by up to 0.10 Å."], "on_the_method": {"known_error": "We have no test on magnets or on bands as narrow as its electrons' and holes', whose masses depend strongly on the functional, and whose real carriers often hop as small polarons."}}, "run_times": {"this_property": ["r²SCAN single point with band energies, 5 runs (36 atoms, 200 k-points, spin-polarised): from 2.9 min (bands at 39 k-points) to 13 min (bands at 320 k-points) on 16 vCPUs (Intel Xeon), summing to 40 min.", "BoltzTraP2, band interpolation and Boltzmann transport (36 atoms, 40 bands, 344 irreducible k-points): 12 s on 4 vCPUs (AMD EPYC).", "Together these used 11 vCPU-hours."]}}